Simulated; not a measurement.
{"formula": "BaDy2S4", "space_group": "Pnma", "property": "relaxed structure and formation energy", "method": {"name": "r²SCAN+rVV10", "program": "our DFT code", "known_error": "On compounds with a large volume per atom in our tests, it missed measured formation enthalpies by 0.06 eV per atom and volumes by 1.7% on average. Its competing phases and elements may have used any of our builds. Put on one zero, their energies agreed within 0.13 meV per atom in nine of ten, but about one magnetic run in fifty ended in another state."}, "notes": ["A learned potential took the relaxation's first steps, and DFT finished it. No distortion of lower symmetry was looked for, except any that an order of spins or orbitals brings, so the crystal may be unstable against one.", "The hull is built from a list of measured and predicted phases of these elements, in the same method. Most of those were relaxed by a learned potential and then loosely by DFT, which in a few left the potential's cell as it was.", "A label such as Dy1 counts that element's sites, in the structure's order.", "Dy is calculated as trivalent, with its 4f electrons held in the core, so their moment and levels are left out. Its PAW file is pslibrary's, regenerated with an added f projector that was set by agreement with VASP.", "Holding 4f in the core leaves false steps in formation energy from one lanthanide to the next. The energy above the hull mostly cancels these steps. A frozen 4f shell overstates the lanthanides' contraction. In our r²SCAN tests against measured cells, insulators' volumes were typically 2% too large with Pr or Nd and 1 to 2% too small with Dy to Tm, against 0.5% too large with Y, La or Lu.", "The gap in r²SCAN+rVV10 is usually too narrow, but the 4f levels that are left out, above all Pr's and Tb's, can really lie inside a wide gap, and make the real one narrower still."], "structure": {"cell": {"a": 12.199, "b": 4.023, "c": 14.468}, "sites": [["Ba", "4c", 0.2427, 0.25, 0.1618], ["Dy", "4c", 0.0683, 0.25, 0.3919], ["Dy", "4c", 0.0784, 0.25, 0.8983], ["S", "4c", 0.0813, 0.25, 0.5776], ["S", "4c", 0.2922, 0.25, 0.8362], ["S", "4c", 0.3748, 0.25, 0.5231], ["S", "4c", 0.4783, 0.25, 0.2828]], "relaxed_in": "r²SCAN+rVV10", "before_relaxation": {"source": "a calculated one from the Materials Project", "space_group": "Pnma", "cell": {"a": 12.299, "b": 4.042, "c": 14.534}, "sites": [["Ba", "4c", 0.2414, 0.25, 0.1622], ["Dy", "4c", 0.0658, 0.25, 0.3912], ["Dy", "4c", 0.0797, 0.25, 0.8985], ["S", "4c", 0.0817, 0.25, 0.5763], ["S", "4c", 0.2939, 0.25, 0.838], ["S", "4c", 0.3769, 0.25, 0.5236], ["S", "4c", 0.476, 0.25, 0.2831]]}}, "values": {"formation_energy_eV_per_atom": -2.513, "energy_above_hull_meV_per_atom": 0, "band_gap_eV": 2.03, "gap_is_direct": true, "least_direct_gap_eV": 2.03, "density_g_per_cm3": 5.52, "volume_Å3_per_atom": 25.36, "magnetic_order_without_4f_moments": "none", "dimensions_of_bonding": 3, "is_polar": false, "nearest_neighbours_Å": {"Dy–S": 2.69, "Ba–S": 3.18}, "neighbours": {"Ba": "8 S at 3.18 to 3.37 Å", "Dy1 and Dy2": "6 S at 2.69 to 2.76 Å [DyS₆ octahedron, angles 83 to 105°]", "S1, S2 and S3": "3 Dy at 2.69 to 2.76 Å and 2 Ba at 3.18 to 3.25 Å", "S4": "3 Dy (2 at 2.70 and 1 at 2.76 Å) and 2 Ba at 3.32 and 3.37 Å"}, "shortest_distances_of_other_pairs_Å": {"Ba–Dy": 3.95}, "lowest_mixture_of_other_formulas": [{"formula": "Dy2S3", "space_group": "Pnma", "share_of_atoms": 0.714, "formation_energy_eV_per_atom": -2.443, "structure_is_from": "the Materials Project"}, {"formula": "BaS", "space_group": "Fm-3m", "share_of_atoms": 0.286, "formation_energy_eV_per_atom": -2.448, "structure_is_from": "the Materials Project"}], "energy_above_that_mixture_meV_per_atom": -68}, "measured": ["Measured: density 5.48 g/cm³ (CaFe2O4 type, X-ray density).", "Measured: density 5.46 g/cm³ (CaFe2O4 type, pycnometry)."], "notes_on_the_results": {"notes": ["Through its 8 S, Ba shares faces with 2 Ba and 2 Dy, edges with 5 Dy, and corners with 2 Ba and 8 Dy. Through its 6 S, Dy1 shares faces with 2 Ba, edges with 4 Dy, and corners with 6 Ba and 4 Dy (Dy–S–Dy 119 to 132°). Through its 6 S, Dy2 shares edges with 5 Ba and 4 Dy, and corners with 2 Ba and 4 Dy (Dy–S–Dy 119 to 132°).", "The formation energy is relative to bcc Ba, hcp Dy (taken without spin, though weak 5d moments would lower that metal by about 20 meV per atom in r²SCAN with 4f frozen) and orthorhombic S₈.", "Learned potentials relaxed some other structures of this formula and put them higher, and DFT didn't calculate them. The nearest is in space group I4_1/amd, and is estimated to lie about 120 meV per atom higher.", "The relaxed crystal is itself among the listed phases, one from the Materials Project, and the Materials Project or the COD lists a sample in its space group.", "No moments survive from a start with parallel spins.", "The band gap is direct, at Γ."]}, "run_times": {"relaxation_and_ground_state": ["The learned potential PET-OMat, first guess at the structure, which DFT may not use (28 atoms): 10 s on 4 vCPUs (AMD EPYC).", "Our DFT code, r²SCAN+rVV10 single point, 2 runs (28 atoms): 13 s (81 k-points) and 20 s (12 k-points, spin-polarised) on 16 vCPUs (AMD EPYC).", "Our DFT code, r²SCAN+rVV10 relaxation (28 atoms, 12 k-points, 5 steps): 14 s on 16 vCPUs (AMD EPYC).", "Our DFT code, r²SCAN+rVV10 single point with band energies (28 atoms, 12 k-points, bands at 45 k-points): 24 s on 16 vCPUs (AMD EPYC).", "Our DFT code, r²SCAN+rVV10 single point with band energies (28 atoms, 12 k-points, bands at 4 k-points): 31 s on 4 vCPUs (AMD EPYC).", "Together these used 22 vCPU-minutes."]}}